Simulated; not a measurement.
{"formula": "C15H15FN4O4", "space_group": "P-1", "property": "spin–orbit splittings at the band edges", "method": {"name": "r²SCAN with spin–orbit coupling", "program": "dft", "known_error": "In our tests on 11 semiconductors with no atom heavier than tellurium, r²SCAN's split-off energies were typically 5% under the measured ones (in Carrier and Wei, arXiv:cond-mat/0403409), while its gaps are usually too narrow, and its spin splittings have had only one test against measurement (Sakano et al., arXiv:1205.3005)."}, "notes": ["The bands, and so the gap, were made self-consistent with spin–orbit coupling, with no atom moved.", "The crystal has an inversion, which with time reversal keeps every level twofold, so no band's spins are split.", "Coordinates of k are in the reciprocal axes of the conventional cell.", "The remaining notes are on the crystal's structure and ground state.", "In a crystal of molecules, the gap in r²SCAN+rVV10 was typically 35 to 45% narrower than by G₀W₀ in our tests."], "values": {"r²SCAN_gap_without_the_coupling_eV": 3.26, "r²SCAN_gap_with_the_coupling_eV": 3.26, "valence_top_at": "zone-boundary point k = (0, 0, 0.5)", "conduction_bottom_at": "zone-boundary point k = (−0.5, 0.5, 0.5)", "valence_spin_splitting_meV": 0, "valence_spin_splitting_coefficient_α_eV_Å": 0, "conduction_spin_splitting_meV": 0, "conduction_spin_splitting_coefficient_α_eV_Å": 0}, "structure": {"cell": {"a": 8.561, "b": 9.576, "c": 10.354, "alpha": 105.56, "beta": 108.34, "gamma": 106.46}, "sites": [["C", "2i", 0.0011, 0.2755, 0.353], ["C", "2i", 0.0337, 0.1099, 0.8074], ["C", "2i", 0.0814, 0.406, 0.6233], ["C", "2i", 0.0903, 0.1674, 0.9605], ["C", "2i", 0.104, 0.6779, 0.4178], ["C", "2i", 0.1318, 0.5938, 0.1759], ["C", "2i", 0.1578, 0.9904, 0.2953], ["C", "2i", 0.1558, 0.1503, 0.7468], ["C", "2i", 0.2266, 0.7751, 0.5615], ["C", "2i", 0.2691, 0.2659, 0.0536], ["C", "2i", 0.3101, 0.8835, 0.8294], ["C", "2i", 0.31, 0.4359, 0.5245], ["C", "2i", 0.3308, 0.2516, 0.8433], ["C", "2i", 0.3723, 0.7804, 0.4285], ["C", "2i", 0.3922, 0.3109, 0.9956], ["H", "2i", -0.0179, 0.383, 0.8815], ["H", "2i", 0.0047, 0.8636, -0.0069], ["H", "2i", 0.1152, 0.106, 0.6282], ["H", "2i", 0.2379, 0.6316, 0.1408], ["H", "2i", 0.0884, 0.4679, 0.1539], ["H", "2i", 0.2528, 0.9435, 0.8941], ["H", "2i", 0.311, 0.3084, 0.1722], ["H", "2i", 0.3249, 0.5071, 0.4595], ["H", "2i", 0.3891, 0.5084, 0.6418], ["H", "2i", 0.4278, 0.9695, 0.8331], ["H", "2i", 0.3965, 0.0626, 0.3053], ["H", "2i", 0.3516, 0.3399, 0.4901], ["H", "2i", 0.3468, 0.7996, 0.8726], ["H", "2i", 0.4806, 0.8086, 0.395], ["H", "2i", 0.4683, 0.6101, 0.9339], ["O", "2i", 0.052, 0.2622, 0.2543], ["O", "2i", 0.1959, 0.5004, 0.7471], ["O", "2i", 0.2091, 0.0554, 0.429], ["O", "2i", 0.2673, -0.0016, 0.2286], ["N", "2i", 0.1227, 0.3683, 0.5004], ["N", "2i", 0.1772, 0.7989, 0.6759], ["N", "2i", 0.2016, 0.6832, 0.3342], ["N", "2i", 0.3935, 0.8379, 0.5685], ["F", "2i", 0.4495, 0.2968, 0.786]], "relaxed_in": "r²SCAN+rVV10", "starting_structure": "a measured one from the Crystallography Open Database"}, "ground_state": {"method": "r²SCAN+rVV10", "program": "dft", "energy_above_hull_meV_per_atom": 214, "magnetic_order": "none"}, "notes_on_the_results": {"notes": ["Without the coupling, neither edge is a threefold level that lies clear of the other bands, so no split-off energy is given.", "The remaining notes are on the crystal's structure and ground state.", "Its volume ends 8% smaller than in the measured structure from which it began. The calculation leaves out thermal and zero-point expansion."]}, "run_times": {"this_property": ["r²SCAN single point, 2 runs (78 atoms): 14 s (18 k-points) and 58 s (72 k-points) on 16 vCPUs (Intel Xeon).", "r²SCAN single point with band energies, 3 runs (78 atoms, 18 k-points): from 9 s (bands at 15 k-points) to 48 s (bands at 70 k-points) on 16 vCPUs, summing to 98 s.", "r²SCAN+SOC single point with band energies (78 atoms, 18 k-points, with a search for the band edges over many further k-points): 62 s on 16 vCPUs (Intel Xeon).", "Together these used 62 vCPU-minutes."]}}